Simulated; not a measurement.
{"formula": "Ta2RhTe6", "space_group": "C2/m", "property": "electric field gradients and quadrupole couplings", "method": {"name": "r²SCAN+rVV10", "program": "dft", "known_error": "In our tests on 74 crystals, 83 quadrupole couplings of various elements lay typically 10% from the measured ones, and within 25% four times in five, though small ones can be far off."}, "notes": ["The gradients are for atoms at rest. Vzz is the tensor's principal value of largest size. A coupling is the size of eQVzz/h, for the isotope's tabulated quadrupole moment Q (Stone, IAEA, INDC(NDS)-0833, 2021). A site's number counts its element's sites in the structure's order.", "Spin–orbit coupling is left out, which can move the gradients at and beside Ta and Te. In our tests it moved some heavy elements' by next to nothing, and Bi's in Bi₂Se₃ by over half."], "caution": "Some of these results are doubtful; see the notes after them.", "structure": {"cell": {"a": 15.014, "b": 3.613, "c": 9.091, "beta": 105}, "sites": [["Rh", "2a", 0, 0, 0], ["Ta", "4i", 0.3164, 0, 0.6227], ["Te", "4i", 0.1278, 0, 0.5684], ["Te", "4i", 0.18, 0, 0.1334], ["Te", "4i", 0.4941, 0, 0.2079]], "relaxed_in": "r²SCAN+rVV10", "starting_structure": "a calculated one from the Alexandria database"}, "values": {"sites": {"Rh": {"Vzz_1e21_V_per_m2": -3.6, "asymmetry": 0.2}, "Ta": {"Vzz_1e21_V_per_m2": 14.5, "asymmetry": 0.69, "Vzz_axis": "along b", "isotope": "181Ta", "quadrupole_coupling_size_MHz": 1110, "highest_NQR_line_MHz": 226}, "Te1": {"Vzz_1e21_V_per_m2": -9.2, "asymmetry": 0.72}, "Te2": {"Vzz_1e21_V_per_m2": -17.3, "asymmetry": 0.45}, "Te3": {"Vzz_1e21_V_per_m2": -24.8, "asymmetry": 0.42}}}, "ground_state": {"method": "r²SCAN+rVV10", "program": "dft", "energy_above_hull_meV_per_atom": 66, "magnetic_order": "none"}, "notes_on_the_results": {"notes": ["By Löwdin's projections, Ta's d orbitals hold 4.12 electrons, and dxy + dx²−y² − (dxz + dyz)/2 − dz² is +0.16, with z along the axis of Vzz. These counts move charge from anions to cations, so they compare only between sites with like neighbours, and to about 0.03 electron. A positive imbalance makes Vzz more positive, but uneven p orbitals, which aren't counted, often outweigh it.", "At Rh, Te1, Te2 and Te3, a coarser mesh of k-points may change the gradient by up to a quarter, or by 0.04 × 10²¹ V/m² where it is small."]}, "run_times": {"this_property": ["r²SCAN+rVV10 single point with electric field gradients, 2 runs (9 atoms): 24 s (960 k-points) and 46 s (1,920 k-points) on 16 vCPUs (AMD EPYC).", "r²SCAN+rVV10 single point (9 atoms, 432 k-points): 21 s on 16 vCPUs (AMD EPYC).", "Together these used 24 vCPU-minutes."]}}